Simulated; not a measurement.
{"formula": "Er6Co30P19", "space_group": "P-6", "property": "magnetic ground state among collinear orders", "method": {"name": "r²SCAN", "program": "our DFT code", "known_error": "On metals of V to Ni other than oxides and halides in our tests, it told rightly whether a magnet has a net moment or is an antiferromagnet in 82 of 96, made strong magnets' net moments 14% too large on average, and gave moments to 13 of 22 that have no magnetic order. Its competing phases and elements may have used any of our builds. Put on one zero, their energies agreed within 0.13 meV per atom in nine of ten, but about one magnetic run in fifty ended in another state."}, "notes": ["The moments are spins alone, and a site's is that within a sphere whose radius is about 0.4 of its atom's shortest bond.", "A label such as Co1 counts that element's sites, in the structure's order.", "The polarisation is averaged over about 0.1 eV.", "Moments that are too large can reverse the polarisation's sign, as they do in iron.", "Er is calculated as trivalent, with its 4f electrons held in the core, so their moment and levels are left out. Its PAW file is pslibrary's, regenerated with an added f projector that was set by agreement with VASP.", "r²SCAN puts the magnetic metals Cr, Fe and Co too low in energy beside many of their compounds, so one that has been made can seem unstable, most of all where that element is among its competing phases.", "In our tests r²SCAN made most magnetic metals' net moments too large, a few by over half. A weak moment can be several times too large, and even a large one may not be real."], "caution": "Some of these results are doubtful; see the notes after them.", "structure": {"cell": {"a": 14.506, "c": 3.567}, "sites": [["Er", "3j", 0.0965, 0.3926, 0], ["Er", "3k", 0.3914, 0.2953, 0.5], ["Co", "3j", 0.0281, 0.157, 0], ["Co", "3j", 0.0458, 0.7749, 0], ["Co", "3j", 0.2254, 0.6526, 0], ["Co", "3j", 0.4176, 0.1515, 0], ["Co", "3j", 0.5371, 0.4632, 0], ["Co", "3k", 0.0745, 0.5376, 0.5], ["Co", "3k", 0.135, 0.111, 0.5], ["Co", "3k", 0.1511, 0.7346, 0.5], ["Co", "3k", 0.2737, 0.05, 0.5], ["Co", "3k", 0.5735, 0.225, 0.5], ["P", "1a", 0, 0, 0], ["P", "3j", 0.0619, 0.6297, 0], ["P", "3j", 0.258, 0.1364, 0], ["P", "3j", 0.5475, 0.3175, 0], ["P", "3k", 0.1211, 0.2568, 0.5], ["P", "3k", 0.2306, 0.5477, 0.5], ["P", "3k", 0.4332, 0.062, 0.5]], "relaxed_in": "r²SCAN", "starting_structure": "a calculated one from the Materials Project"}, "values": {"magnetic_order_without_4f_moments": "ferrimagnetic", "kind_of_order_is_decided_in_this_method": false, "net_moment_without_4f_moments_μB_per_formula_unit": 8.81, "magnetisation_without_4f_moments_T": 0.16, "site_moments_without_4f_moments_μB": {"Co1": [0.45, 0.37], "Co2": [0.55, 0.5], "Co3": [0.7, 0.6, -0.54], "Co4": [0.54, 0.31, -0.5], "Co5": [0.54, 0.34, -0.67], "Co6": [0.53, 0.32, -0.64], "Co7": [1.23, 1.2], "Co8": [0.55, 0.4, -0.36], "Co9": 0.27, "Co10": [0.69, 0.66, -0.58], "P1": -0.04}, "spin_polarisation_at_fermi_level_percent_without_4f_moments": 24, "list_of_orders": [{"order": "spins opposed in none of the Co1–Co9 pairs at 2.55 Å, 2/3 of the Co10–Co10 pairs at 2.55 Å, 2/3 of the Co3–Co3 pairs at 2.56 Å, 2/3 of the Co4–Co9 pairs at 2.58 Å and none of the Co2–Co8 pairs at 2.60 Å", "energy_meV_per_magnetic_atom": -1.7}, {"order": "the ground state's order (spins opposed in none of the Co1–Co9 pairs at 2.55 Å, 2/3 of the Co10–Co10 pairs at 2.55 Å, 2/3 of the Co3–Co3 pairs at 2.56 Å, 1/3 of the Co4–Co9 pairs at 2.58 Å and 1/3 of the Co2–Co8 pairs at 2.60 Å)", "energy_meV_per_magnetic_atom": -1.1}, {"order": "parallel spins", "energy_meV_per_magnetic_atom": 0}]}, "ground_state": {"method": "r²SCAN", "program": "our DFT code", "energy_above_hull_meV_per_atom": 7}, "notes_on_the_results": {"notes": ["By their coarse meshes of k-points, the list's energies can be several meV off.", "The magnetic order is undecided, since the lowest states are too close to rank with confidence. One of them has opposed spins and no net moment, and the values are for another. Spins are opposed in 2/3 of the Co10–Co10 pairs at 2.55 Å and in 2/3 of the Co3–Co3 pairs at 2.55 Å.", "No state is clearly lower than this one, of those found from 89 collinear starts. The list's distances and energies, per magnetic atom, are from rougher runs with fewer k-points, on the structure relaxed from parallel spins. With the two compared states relaxed and with the full k-points, this state lies 1.7 meV per magnetic atom below parallel spins. The list leaves out further states, from +1.0 up. The atoms that count as magnetic here are 57% of the Co.", "In its magnetic order, a distortion shifts atoms by up to 0.01 Å, which is averaged out in the structure that is given."]}}